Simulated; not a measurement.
{"formula": "Si(CN2)2", "space_group": "Pn-3m", "property": "point defect", "of": {"defect": "Cr on Si's site"}, "method": {"name": "r²SCAN supercell at one k-point, searched from several starting structures in PBEsol, corrected for its size, and set against HSE06's band edges", "program": "VASP 6.6.1, with our DFT code for the band edges and the permittivity, and pydefect 0.10.1 for the correction", "known_error": "Twenty-nine levels of Ti to Cu, nearly all in tetrahedral semiconductors, were 0.2 eV from measured ones on average, but both in gaps of over 3.5 eV were 0.8 too high; formation energies were 0.5 eV off for Schottky and Frenkel pairs, nearly all in halides, and a like calculation of neutral oxygen vacancies was 0.8 eV off."}, "notes": ["The remaining notes are on the crystal's structure and ground state.", "The gap in r²SCAN is typically 20 to 30% too narrow, by our tests."], "caution": "Some of these results are doubtful; see the notes after them.", "structure": {"origin_choice": 2, "cell": {"a": 6.641}, "sites": [["Si", "2a", 0.25, 0.25, 0.25], ["C", "4b", 0, 0, 0], ["N", "8e", 0.1043, 0.1043, 0.1043]], "relaxed_in": "r²SCAN", "starting_structure": "a calculated one from the Materials Project"}, "values": {"host_band_gap_eV": 5.57, "growth_for_these_energies": {"chemical_potentials_from_elements_at_0_K_eV": {"Cr": -1.73, "Si": -2.99}, "in_equilibrium_with": ["the phases into which the crystal would decompose, in its place", "elemental C", "solid Si₃N₄ from the Materials Project", "solid CrN from the Materials Project"]}, "unpaired_electrons": {"+1": 1, "0": 2, "-1": 3, "-2": 4}}, "ground_state": {"method": "r²SCAN", "program": "our DFT code", "energy_above_hull_meV_per_atom": 222, "magnetic_order": "none"}, "notes_on_the_results": {"notes": ["The perfect crystal gains by a distortion that a defect or a carrier set off in the larger supercell, so it is probably unstable at 0 K, and these numbers are for the undistorted form.", "Charges from +2 to −2 were calculated, in a supercell of 56 atoms whose images lie 11.5 Å apart. There, at one mean-value k-point, away from Γ, VASP relaxed 23 defect structures with PBEsol, and then, with r²SCAN, the best at each charge that the defect held. A relaxation stops, often at its first step in the second functional, once it is predicted to gain under 4 meV more in the first or 8 meV in the second, and that gain is counted. One that runs out of steps may have up to 50 meV left. The size correction (after Kumagai and Oba) uses a static permittivity of 4.5.", "Aligned by the mean electrostatic potential, HSE06's valence-band top lies 0.55 eV below r²SCAN's, and its conduction-band bottom 0.19 eV above r²SCAN's, whose gap is 4.82 eV with the supercell's settings. Unless it is said below, a deep level stays put while those edges move, so its depth changes by that edge's shift.", "With r²SCAN, VASP also ran the states that are stable or nearly so in a larger supercell, of 126 atoms whose images lie 14.9 Å apart, but at a charge of −2, a distortion arises there by which the perfect crystal itself gains 0.06 eV. So they all keep the first cell's energies, of which that state's is less sure than usual.", "At a charge of +1, with one unpaired electron and 79% of the atoms' spin on one Cr, it has 4 N at 1.77 Å, where Si had 4 N at 1.68 Å. At a charge of 0, with two unpaired electrons and 84% of the atoms' spin on one Cr, it has 4 N at 1.78 Å, where Si had 4 N at 1.68 Å. At a charge of −1, with three unpaired electrons and 87% of the atoms' spin on one Cr, it has 4 N at 1.89 to 1.93 Å, where Si had 4 N at 1.68 Å. At a charge of −2, with four unpaired electrons and 88% of the atoms' spin on one Cr, it has 4 N at 2.01 Å, where Si had 4 N at 1.68 Å, and 7 N atoms have moved 0.6 to 0.8 Å off their sites.", "By these energies the crystal can't form from N₂ at 1000 K and 1 bar (−1.03 eV for N), so, of the growths that its competing phases allow, the one that needs the least of that gas is taken, whether or not it is the best. These energies put the crystal 216 meV per atom above its competing phases of other formulas, so it is taken as level with them, which narrows the chemical potentials' range or fixes them.", "At a charge of 0 the defect can capture an electron from the conduction-band bottom, which frees 3.15 eV. The atoms then move, by 8.2 amu^½ Å in mass-weighted distance, and give 1.49 eV to phonons, so the emission peaks at 1.66 eV. Of that relaxation, 0.28 eV is the correction for the cell's size, mostly for the ions' polarisation beyond it. The motion and its forces are only those within the cell. By the forces that set off that motion, the phonons' mean energy is 96 meV, and so the Huang–Rhys factor is 15. That makes the band 0.89 eV wide at half its height in the cold, and 0.91 eV at 300 K. The two states' parabolas cross 0.46 eV up, which is the classical barrier to capture without light. Any error in HSE06's gap passes into these energies. Stiff modes rule the phonons' mean energy, and far softer ones the atoms' motion, so that Huang–Rhys factor can't be trusted. This isn't the light of a transition within Cr's own d or f shells, which wasn't calculated. The electron is taken from its band's edge, though by this method it first traps itself in this crystal, by 1.39 eV, which would lower the zero-phonon line by as much. In our tests in GaN, this method's emission peaks were 0.15 to 0.9 eV too low.", "At a charge of +2, −1 and −2 at least one starting structure didn't settle, or rearranged the whole cell, and is left out. Where Cr has a partly filled d or f shell, its levels are less sure, since r²SCAN misplaces such a shell.", "With the Fermi level less than 1.64 eV below the conduction-band bottom its energy is below zero, so it would form until it had pushed the Fermi level back. No growth is in equilibrium with so unstable a crystal. Its own atoms' chemical potentials are on average 0.22 eV higher than those that are used, and one element's may be several times that, which would shift the formation energies, but not the levels.", "The size correction reaches 1.6 eV, so the energy at a charge of −2 is less sure. By this method, the last electron at a charge of −2 is bound hardly more deeply, if at all, than one that traps itself in the perfect crystal, which gains 1.39 eV with its self-interaction avoided. So it may belong or pass to the host, and that charge may not be stable. Only the nearest neighbours are listed, so longer bonds may be left out. HSE06 often makes so wide a gap too narrow, by a few tenths of an eV or, in the widest, by over 2 eV, so levels may lie further from one edge or both than is given, and one just inside the true gap may be missed. The edges' error also passes into the formation energies of charged states, and of those with a shallow or localised carrier."]}, "run_times": {"this_property": ["Our DFT code, r²SCAN single point (14 atoms, 32 k-points): 8 s on 4 vCPUs (Intel Xeon Platinum 8375C).", "Our DFT code, HSE06 single point with band energies (14 atoms, 3×3×3 k-mesh, bands at 5 k-points): 19 s on 16 vCPUs (AMD EPYC).", "Our DFT code, r²SCAN single point with band energies (14 atoms, 54 k-points, bands at 4 k-points): 4 s on 4 vCPUs (Intel Xeon 6975P-C).", "Our DFT code, r²SCAN DFPT Γ-point phonons, permittivity and Born charges with their ground state (14 atoms, 32 k-points, further k-points of its own for the field's response): 32 s on 4 vCPUs (Intel Xeon 6975P-C).", "pydefect, finite-size charge corrections, 27 runs: 2 to 3 s each on 4 vCPUs, summing to 69 s.", "Its runs, timed or not, include those on the perfect crystal, and any on an element, but not those behind its hull of competing phases."]}}